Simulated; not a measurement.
{"formula": "CuCo4GaS8", "space_group": "F-43m", "property": "piezoelectric response", "method": {"name": "r²SCAN, from the Berry phases and stresses of strained cells, the Born charges and the vibrations at Γ, at 0 K", "program": "dft", "known_error": "In our tests of r²SCAN on three crystals like wurtzite, d₃₃ was 2 to 20% from the measured one, and a soft crystal's coefficients, or those whose electrons' and atoms' parts largely cancel, can be much further off."}, "notes": ["The coefficients are the independent ones of one domain, in Voigt's notation, with x along a and y in the plane of a and b. e is for a held strain, and d for a free crystal. Both change sign in the inverted crystal.", "The remaining notes are on the crystal's structure and ground state.", "r²SCAN puts Cu's and Ag's filled d levels too high, so such a compound's gap is typically 0.6 to 1.1 eV too narrow, and can close."], "values": {"largest_longitudinal_e_C_per_m2": 0.1, "largest_longitudinal_d_pC_per_N": 0.7, "largest_shear_d_pC_per_N": 1.1, "size_of_hydrostatic_d_pC_per_N": 0.0, "largest_longitudinal_g_mV_m_per_N": 5.1, "largest_thickness_coupling_k2_percent": 0.0, "largest_shear_thickness_coupling_k2_percent": 0.1, "largest_clamped_film_e31f_C_per_m2": 0.08, "largest_harvesting_figure_GPa": 0.06, "e_C_per_m2": {"e14": 0.08}, "d_pC_per_N": {"d14": 1.1}, "elastic_constants_GPa": {"C11": 192, "C12": 83.8, "C44": 74.3}}, "structure": {"cell": {"a": 9.534}, "sites": [["Cu", "4a", 0, 0, 0], ["Co", "16e", 0.6277, 0.6277, 0.6277], ["Ga", "4c", 0.25, 0.25, 0.25], ["S", "16e", 0.3886, 0.3886, 0.3886], ["S", "16e", 0.8615, 0.8615, 0.8615]], "relaxed_in": "r²SCAN", "starting_structure": "a guess, made by putting other elements into another crystal's structure, and relaxing or resizing it with learned potentials"}, "ground_state": {"method": "r²SCAN", "program": "dft", "energy_above_hull_meV_per_atom": 0, "magnetic_order": "none"}, "notes_on_the_results": {"notes": ["The longitudinal e is largest in size along [111], at +0.10 C/m². Of that, −0.06 comes from the electrons with the atoms held, and +0.16 from the atoms' shifts.", "A plate's most nearly longitudinal thickness vibration has a coupling k² of under 0.1%, however the plate is cut. A shear thickness vibration's k² is up to 0.1%, with the normal along [110]. Its motion is along (x, y, z) = (0.00, 0.00, 1.00), with an e of 0.08 C/m² in size and a stiffness at zero field of 74.3 GPa. The static permittivity along that normal is 14.6.", "In a film that its substrate holds in the plane, the transverse coefficient e₃₁,f, which is the charge on its faces for a stretch in the plane, is up to 0.08 C/m² in size, with the film's normal along (x, y, z) = (0.47, 0.47, 0.74). With that normal, e₃₁,f is −0.08 C/m² for a stretch along (x, y, z) = (0.71, −0.71, 0.00), against −0.05 for one across that. Of the −0.08, +0.05 comes from the electrons with the atoms held, and −0.13 from the atoms' shifts. The harvesting figure e₃₁,f²/ε is up to 0.06 GPa, with the normal along (x, y, z) = (0.47, 0.47, 0.74), where the film's relative permittivity is 14.6.", "In size, the largest longitudinal d is 0.7 pC/N, along [111]. The largest voltage coefficient g of a plate with electrodes on its faces, which is d over the free crystal's permittivity, both along its normal, is 5.1 mV m/N, along [111]. The largest shear coefficient of any cut is 1.1 pC/N in size, with the field along [001], and the shear in the plane normal to the field. The crystal isn't polar, so an equal pressure on all sides gives no polarisation."]}, "run_times": {"this_property": ["r²SCAN DFPT Γ-point phonons, permittivity and Born charges with their ground state (14 atoms, 5×5×5 k-mesh, further k-points of its own for the field's response): 1.7 min on 16 vCPUs (Intel Xeon).", "r²SCAN single point with Berry-phase polarisation, 3 runs (14 atoms, 5×5×5 k-mesh): 17 to 53 s each on 4 vCPUs, summing to 98 s.", "Together these used 33 vCPU-minutes."]}}